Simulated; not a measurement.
{"step": "Mo(CH2CHCH2)Cp(CO)2* + O* → MoCp(CO)2* + CH2CH(CH2)O*", "covered_by": "O*, 8 in the cell, or 4.6 a nm²", "abbreviations": {"Cp": "cyclopentadienyl, C5H5"}, "face": "Mo(110)", "about": "Part of a network of reactions for the thermal atomic layer deposition of Mo on itself. The slab was cut from the crystal at rev-vdW-DF2's lattice (a = 3.149 Å), and is 6.7 Å thick, with its lowest 50% of atoms held. In rev-vdW-DF2's tests of this slab with Cl, CO and an adatom, a finer k-mesh than the energies' moved an energy of adsorption by up to 0.03 eV (1.5%), a wider cell (where the site was the same) by 0.02 eV (0.8%), and more held layers by 0.02 eV (0.9%), where the percentages are of those energies' mean size. ", "method": "Plane-wave PAW DFT in our DFT code. rev-vdW-DF2 made the structures and vibrations, from starts that learned potentials proposed, and r²SCAN+rVV10, optB88-vdW and RPBE are single points on those structures. optB88-vdW is close kin to rev-vdW-DF2, so their agreement shows little. RPBE has no dispersion, so it binds large fragments too weakly, to the slab and to each other. A star marks what is adsorbed. Energies are electronic, with no zero-point energy unless they say so. PET-MAD ran with D3 dispersion. The slab is Mo100, with its lowest 50 atoms held, in a cell of 1.75 nm² by 25 Å, with a dipole correction. Its k-mesh is 2×2 shifted for structures and 3×3 for energies, which are extrapolated from a Gaussian smearing of 0.2 eV. Each energy had a search for lower electronic states. rev-vdW-DF2's also tested for a magnet, and the other methods have spin only where it found one. In a bond or a structure the slab's atoms are marked (s) and the layer's (l), and z is from the slab's highest atom under the layer alone. Atoms count as bonded within 1.22 times the sum of their covalent radii plus 0.1 Å, and hollows of different stacking aren't told apart. Wavenumbers are with the slab held still, so by the reduced mass the stretch of a bond to one of its atoms is too low, by up to about half where that atom is much the lighter. The layer is held still too, so the stretch of a heavy atom's bond to one of its light atoms can be several times too low. The layer's copies are spectators, and whatever the equation names is added to them. Every structure has that same count, which stay whole on the slab but are arranged anew, and its energy is taken against the layer alone, as its own search arranged it, which needn't be the lowest way. What is added can squeeze the spectators into the rest of a small cell, which can cost more than on a wide face at this coverage. Only a metal atom that is added, bare or in a complex, may bond to spectators, and not if one of its ligands is their like. Any other bond to one counts as another species, and so as another step. Whether such a layer would form, or last at a process's temperature, isn't tested here. Each reactant and product is at its lowest found, in a cell of its own with the whole layer. But Mo(CH2CHCH2)Cp(CO)2* was sought by landing the free molecule, so a lower form may lie behind a barrier. A path may pass through such a form, and the values still count from the given one.", "the_layer_alone_in_rev-vdW-DF2": {"copies_by_their_bonds": {"O to 3 Mo": 8}}, "search": "The learned potential PET-MAD began 64 scans, and refined the lowest. DFT tried 2 of its lowest paths, and a lower one may exist. Moves between sites, of the spectators too, are taken to be faster than the step.", "known_errors": ["Against 15 barriers of small molecules on Ru, Rh, Ir and NiAl, derived from measurements (three are those of functionals that match molecular beams, one of them RPBE), the mean absolute error was 0.41 eV (46% of the mean size) in rev-vdW-DF2, 0.50 (55%) in r²SCAN+rVV10, 0.35 (39%) in optB88-vdW and 0.16 (18%) in RPBE. On average rev-vdW-DF2 put the 7 from the gas 0.56 eV (77%) too low, the 5 splittings on the surface 0.29 eV (31%) too low and the 3 recombinations 0.28 eV (22%) too high. In rev-vdW-DF2, 29 differences between them of over 0.2 eV (0.87 on average) were 58% off, and 86% had the right sign. So rev-vdW-DF2 missed our pass mark (0.2 eV and 25%, with differences under 50% off and 85% right in sign). RPBE met it. Trends between faces are barely tested. No measured case had a halogen, a precursor or a large ligand, or was on Mo or a silicide.", "In all 26 whole reactions that were checked against tabulated enthalpies (of metal halides, carbonyls and RuO₄), all four methods put the way from the gaseous precursor to the film too far uphill, by a mean 1.6 to 1.9 eV a molecule (47% to 57% of the mean size). Their spread doesn't show this error, and how it's shared among the steps is unknown.", "That check is of clean faces. Among spectators only two values were checked, water's binding among O on Ru and CO's barrier to burning among O on Rh (with 0.44 of a layer, against the measured 0.5), and the mean absolute error was 0.18 eV (20% of the mean size) in rev-vdW-DF2, 0.33 (37%) in r²SCAN+rVV10, 0.18 (21%) in optB88-vdW and 0.27 (30%) in RPBE. These are too few for a pass.", "A lower arrangement may exist. A fragment that is no step's reactant has seldom had such a start.", "Of 161 random states and tops on covered faces, a search twice as long from another seed found one lower by over 0.1 eV for 29 (18%), by 1.12 eV at most, and only a higher one for 25. It found one for 1 of the 2 that had none.", "In 14 random cases with no spin in the narrower cells, VASP's r²SCAN+rVV10 gave the saddles' heights over their two ends within 0.008 eV of this program's on average (1.0% of their mean size), and 0.04 eV at worst."], "outcome": "On the lowest proposed path DFT couldn't converge this step's saddle, so the barrier is only an estimate, which may be too high or too low. The top is no stationary point: DFT relaxed it with its reacting coordinates held where PET-MAD's path was highest, and with springs on any other bond within the adsorbate that was about to part. ", "in_rev-vdW-DF2": {"apart": {"Mo(CH2CHCH2)Cp(CO)2*": "Mo to 4 Mo; C to 2 Mo; C to 1 Mo; C to 3 Mo (×3); O to 2 Mo (×2)", "O*": "O to 3 Mo"}, "at_the_top": {"bonds_to_the_slab_Å": {"Mo1–Mo(s)": [2.55, 3.07, 3.13, 3.23], "C2–Mo(s)": [2.35, 2.67], "C5–Mo(s)": [2.26], "C7–Mo(s)": [2.4, 2.51, 2.69], "C20–Mo(s)": [2.16, 2.29, 2.3], "O21–Mo(s)": [2.15, 2.25], "C22–Mo(s)": [2.25, 2.25, 2.29], "O23–Mo(s)": [2.14, 2.49], "O24–Mo(s)": [1.94, 2.13, 2.19]}, "own_bonds_Å": {"C2–C5": 1.44, "C5–C7": 1.45, "Mo1–C10": 2.33, "Mo1–C12": 2.31, "C10–C12": 1.43, "Mo1–C14": 2.34, "C12–C14": 1.43, "Mo1–C16": 2.38, "C14–C16": 1.43, "Mo1–C18": 2.37, "C10–C18": 1.43, "C16–C18": 1.43, "Mo1–C20": 2.03, "C20–O21": 1.35, "Mo1–C22": 2.04, "C22–O23": 1.34}, "bader_charge_e": -3.26, "bader_charges_e": {"Mo1": 1.04, "C2": -0.3, "C5": -0.01, "C7": -0.35, "C10": -0.12, "C12": -0.12, "C14": -0.12, "C16": -0.13, "C18": -0.14, "C20": -0.26, "O21": -1.04, "C22": -0.22, "O23": -1.07, "O24": -1.03}, "work_function_eV": {"the_layer_alone": 5.01, "with_it": 4.4}, "wavenumbers_cm-1": "125i 38 53 64 73 121 139 156 167 174 203 265 272 287 322 324 341 346 350 354 362 370 412 416 445 506 556 573 589 590 594 690 729 793 813 816 823 831 857 893 906 927 957 981 997 1003 1030 1050 1052 1087 1097 1108 1135 1196 1248 1306 1347 1352 1353 1385 1411 1416 2659 2892 2903 3076 3090 3134 3135 3147 3150 3157", "to_the_nearest_spectators_Å": ["O21–O(l) 2.65", "O21–O(l) 3.01", "C2–O(l) 3.12"]}}, "notes": ["Some of the clean face's values are from a cell of another width.", "The clean face's top is no saddle."], "doubts": ["Some of these results are doubtful; see the notes after them."], "notes_on_the_results": {"doubts": ["On PET-MAD 19 of 112 starts of Mo(CH2CHCH2)Cp(CO)2* on the clean face broke up, so it may split as it lands. Its state is only the lowest that stayed whole."]}, "run_times": ["a search for a fragment's layers with the learned potential PET-MAD (137 atoms): 3,365 s on 16 vCPUs (AMD EPYC).", "anneals by molecular dynamics, and relaxations with a learned potential, and not DFT (108 atoms): 168 s on one shared H100.", "relaxations with a learned potential, and not DFT (108 atoms): 2 s on one shared H100.", "rev-vdW-DF2 relaxation of a slab in our DFT code, 4 runs (108 atoms): 84 to 111 s each on 16 vCPUs (AMD EPYC).", "rev-vdW-DF2 single point on a slab in our DFT code, with a search for lower electronic states, 4 runs (108 to 132 atoms): 52 to 583 s each on 16 vCPUs (AMD EPYC).", "a search for a fragment's poses with the learned potential PET-MAD (123 atoms): 1,533 s on 16 vCPUs (AMD EPYC).", "a search for a step's saddles with the learned potential PET-MAD, 2 runs (124 to 132 atoms): 5,483 to 7,026 s each on 16 vCPUs (AMD EPYC).", "a search for a fragment's poses among spectators with the learned potential PET-MAD (131 atoms): 1,459 s on 16 vCPUs (AMD EPYC).", "rev-vdW-DF2 search for a saddle and its ends in our DFT code, with the learned potential PET-MAD choosing the steps (132 atoms): 9,203 s on 16 vCPUs (AMD EPYC).", "r²SCAN+rVV10 single point on a slab in our DFT code, with a search for lower electronic states, 2 runs (108 to 132 atoms): 346 to 1,530 s each on 16 vCPUs (AMD EPYC, Intel Xeon).", "optB88-vdW single point on a slab in our DFT code, with a search for lower electronic states, 2 runs (108 to 132 atoms): 77 to 146 s each on 16 vCPUs (AMD EPYC).", "RPBE single point on a slab in our DFT code, with a search for lower electronic states, 2 runs (108 to 132 atoms): 120 to 122 s each on 16 vCPUs (AMD EPYC).", "rev-vdW-DF2 force constants of an adsorbate by finite differences in our DFT code, 4 runs (132 atoms): 1,241 to 3,682 s each on 16 vCPUs (AMD EPYC, Intel Xeon)."]}